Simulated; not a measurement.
{"formula": "NiCu4Zn", "space_group": "C2/m", "property": "relaxed structure and formation energy", "method": {"name": "r²SCAN", "program": "dft", "known_error": "On alloys and other crystals with few anions or none in our tests, it missed measured formation enthalpies by 0.05 eV per atom and volumes by 1.5% on average. Its competing phases and elements may have used any of our builds. Put on one zero, their energies agreed within 0.13 meV per atom in nine of ten, but about one magnetic run in fifty ended in another state."}, "notes": ["A learned potential took the relaxation's first steps, and DFT finished it. No distortion of lower symmetry was looked for, except any that an order of spins or orbitals brings, so the crystal may be unstable against one.", "The hull is built from a list of measured and predicted phases of these elements, in the same method. Most of those were relaxed by a learned potential and then loosely by DFT, which in a few left the potential's cell as it was.", "In our tests the cohesive energies of 22 transition metals missed by 0.4 eV per atom on average, and a compound carries its elements' errors in proportion.", "The states at the Fermi level are averaged over about 0.1 eV.", "A label such as Cu1 counts that element's sites, in the structure's order.", "The formation energy is relative to ferromagnetic fcc Ni, fcc Cu and hcp Zn.", "Our list of phases has no other structure of this formula, so none was compared."], "values": {"formation_energy_eV_per_atom": -0.042, "energy_above_hull_meV_per_atom": 43, "cohesive_energy_eV_per_atom": 3.66, "band_gap_eV": 0.0, "states_at_fermi_level_per_eV_per_atom": 0.38, "unenhanced_sommerfeld_coefficient_mJ_per_K2_per_mol_of_atoms": 0.89, "density_g_per_cm3": 9.09, "volume_Å3_per_atom": 11.51, "magnetic_order": "none", "dimensions_of_bonding": 3, "is_polar": false, "nearest_neighbours_Å": {"Cu–Cu": 2.52, "Ni–Cu": 2.52, "Ni–Zn": 2.53}, "neighbours": {"Ni": "10 Cu (2 at 2.52, 4 at 2.53 and 4 at 2.55 Å) and 2 Zn at 2.53 Å [cuboctahedron]", "Cu1": "7 Cu (2 at 2.52, 4 at 2.53 and 1 at 2.57 Å), 3 Ni (1 at 2.52 and 2 at 2.55 Å) and 2 Zn at 2.54 Å [cuboctahedron]", "Cu2": "7 Cu (1 at 2.52, 4 at 2.53 and 2 at 2.55 Å), 2 Ni at 2.53 Å and 3 Zn (2 at 2.53 and 1 at 2.55 Å) [cuboctahedron]", "Zn": "2 Ni at 2.53 Å and 10 Cu (4 at 2.53, 4 at 2.54 and 2 at 2.55 Å) [cuboctahedron]"}, "lowest_mixture_of_other_formulas": [{"formula": "Cu", "share_of_atoms": 0.667}, {"formula": "NiZn", "space_group": "P4/mmm", "share_of_atoms": 0.333, "formation_energy_eV_per_atom": -0.254, "structure_is_from": "the Materials Project"}], "energy_above_that_mixture_meV_per_atom": 43}, "structure": {"cell": {"a": 4.394, "b": 7.615, "c": 4.387, "beta": 109.75}, "sites": [["Ni", "2a", 0, 0, 0], ["Cu", "4g", 0, 0.3312, 0], ["Cu", "4h", 0, 0.1653, 0.5], ["Zn", "2d", 0, 0.5, 0.5]], "relaxed_in": "r²SCAN", "before_relaxation": {"source": "a calculated one from the Alexandria database", "space_group": "C2/m", "cell": {"a": 4.439, "b": 7.731, "c": 4.434, "beta": 108.86}, "sites": [["Ni", "2a", 0, 0, 0], ["Cu", "4g", 0, 0.3312, 0], ["Cu", "4h", 0, 0.1654, 0.5], ["Zn", "2d", 0, 0.5, 0.5]]}}, "notes_on_the_results": {"notes": ["No lower state came from starting with parallel or opposed spins."]}, "run_times": {"relaxation_and_ground_state": ["The learned potential PET-OMat, first guess at the structure, which DFT may not use (6 atoms): 7 s on 4 vCPUs (Intel Xeon).", "r²SCAN single point, 6 runs (6 atoms): from 6 s (5×5×5 k-mesh, spin-polarised) to 25 s (11×11×11 k-mesh) on 4 vCPUs (AMD EPYC), summing to 94 s.", "r²SCAN single point, 4 runs (12 atoms, 256 k-points, spin-polarised, light settings): 10 to 19 s each on 16 vCPUs (AMD EPYC), summing to 54 s.", "r²SCAN relaxation, 2 runs (6 atoms): 10 s (576 k-points, 6 steps) and 17 s (11×11×11 k-mesh, 5 steps) on 16 vCPUs (AMD EPYC).", "r²SCAN single point with band energies (6 atoms, 600 k-points, bands at 940 k-points): 13 s on 16 vCPUs (AMD EPYC).", "Together these used 32 vCPU-minutes."]}}